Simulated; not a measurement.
{"formula": "K2Cu3(SeO3)4", "space_group": "P-1", "property": "Bader charges", "method": {"name": "r²SCAN+U (U = 3 eV on Cu), with Bader's analysis of the density", "program": "our DFT code", "known_error": "In our tests on over 100 crystals, our DFT code's and VASP's mean charges of an element differed by 0.01 e in the median, and by about 0.3 e at most, in perchlorates, where our DFT code's match a calculation with all the electrons."}, "notes": ["Sites are numbered by element in the order of the structure's list, and are given only where an element's atoms differ by 0.05 e or more.", "A Bader charge is not an oxidation state: in a salt it's usually smaller, and in an alloy it also counts how the atoms share the space.", "Our own script averages the atoms' charges, and gives any maximum of the density on a bond between two like atoms of a non-metal or metalloid to those atoms.", "The remaining notes are on the crystal's structure and ground state.", "In our tests on ten oxides and oxychlorides of divalent Cu, the gap in r²SCAN with a U missed measured ones by 0.4 eV on average, and was from 1.0 too narrow to 0.4 too wide.", "r²SCAN+U can choose the wrong magnetic order, or give one to a crystal that really has none."], "structure": {"cell": {"a": 5.447, "b": 7.186, "c": 8.389, "alpha": 96.01, "beta": 108.47, "gamma": 92.64}, "sites": [["K", "2i", 0.1504, 0.5845, 0.2932], ["Cu", "1a", 0, 0, 0], ["Cu", "2i", 0.3969, 0.7373, 0.7781], ["Se", "2i", 0.199, 0.1352, 0.4175], ["Se", "2i", 0.4272, 0.1901, 0.8722], ["O", "2i", 0.0508, 0.7243, 0.6115], ["O", "2i", 0.116, 0.9709, 0.2428], ["O", "2i", 0.2715, 0.2143, 0.0284], ["O", "2i", 0.272, 0.76, 0.9732], ["O", "2i", 0.3745, 0.38, 0.7748], ["O", "2i", 0.4407, 0.2797, 0.3961]], "relaxed_in": "r²SCAN+U (U = 3 eV on Cu)", "starting_structure": "a calculated one from the Materials Project"}, "values": {"mean_charges_e": {"K": 0.89, "Cu": 1.25, "Se": 2.01, "O": -1.13}, "charges_of_unlike_sites_e": {"Cu1": 1.29, "Cu2": 1.24, "Se1": 2.04, "Se2": 1.97}, "mean_basin_volumes_Å3": {"K": 19.3, "Cu": 10.1, "Se": 15.0, "O": 14.9}}, "ground_state": {"method": "r²SCAN+U", "program": "our DFT code", "energy_above_hull_meV_per_atom": 0, "magnetic_order": "antiferromagnetic"}, "run_times": {"this_property": ["Our DFT code, r²SCAN+U single point with Bader charges (42 atoms, 80 k-points, spin-polarised): 2.4 min on 16 vCPUs (AMD EPYC)."]}}